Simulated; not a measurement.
{"step": "TiCpCl3* + AlI3* → TiCpCl2* + AlClI3*", "abbreviations": {"Cp": "cyclopentadienyl, C5H5"}, "face": "Al₃Ti(110)", "about": "Part of a network of reactions for the thermal atomic layer deposition of Al3Ti on itself. The slab was cut from the crystal at rev-vdW-DF2's lattice (a = 3.833, c = 8.610 Å), and is 8.1 Å thick, with its lowest 57% of atoms held and Al outermost. In rev-vdW-DF2 it had the lowest surface energy of 23 endings of 9 low-index faces that aren't polar, each in its smallest cell, at chemical potentials midway between those of the film's equilibria with its two neighbouring solids. In rev-vdW-DF2's tests of this slab with Cl, CO and an adatom, a finer k-mesh than the energies' moved an energy of adsorption by up to 0.03 eV (1.9%), a wider cell (where the site was the same) by 0.007 eV (0.5%), and more held layers by 0.07 eV (4.5%), where the percentages are of those energies' mean size.", "method": "Plane-wave PAW DFT in our DFT code. rev-vdW-DF2 made the structures and vibrations, from starts that learned potentials proposed, and r²SCAN+rVV10, optB88-vdW and RPBE are single points on those structures. optB88-vdW is close kin to rev-vdW-DF2, so their agreement shows little, and RPBE has no dispersion, so it binds large fragments too weakly. A star marks what is adsorbed. Each fragment is alone in its cell on a clean face, where a film that grows is crowded and rough. Energies are electronic, with no zero-point energy unless they say so. The slab is Al66Ti18, with its lowest 48 atoms held, in a cell of 1.40 nm² by 27.5 Å, with a dipole correction. Its k-mesh is 2×2 shifted for structures and 3×3 shifted for energies, which are extrapolated from a Gaussian smearing of 0.2 eV. Each energy had a search for lower electronic states. rev-vdW-DF2's also tested for a magnet, and the other methods have spin only where it found one. Reactants and products are each at their lowest found, and apart, from runs that aren't among those timed here. For a metal complex that any cycle doses, a whole silane, H2, O2, O3 and N2O, that is only among the forms in which it lands from the gas.", "search": "The learned potential PET-MAD began 36 scans and 80 guesses with the bonds half made, and refined the lowest.", "known_errors": ["Against 9 binding energies of H, O and small molecules on Ru, Rh and Ir, derived from measurements, the mean absolute error was 0.33 eV (29% of the mean size) in rev-vdW-DF2, 0.49 (43%) in r²SCAN+rVV10, 0.33 (29%) in optB88-vdW and 0.29 (25%) in RPBE. In rev-vdW-DF2, all of them were too strong. RPBE's error is mostly that of NH₃ and two alkanes, which it binds too weakly or not at all. In rev-vdW-DF2, 7 differences between them of over 0.2 eV (0.61 on average) were 25% off, and 100% had the right sign. So rev-vdW-DF2 missed our pass mark (0.2 eV and 25%, with differences under 50% off and 85% right in sign). Trends between faces are barely tested. No measured case had a halogen, a precursor or a large ligand, or was on Mo or a compound.", "In all 26 whole reactions that were checked against tabulated enthalpies (of metal halides, carbonyls and RuO₄), all four methods put the way from the gaseous precursor to the film too far uphill, by a mean 1.6 to 1.9 eV a molecule (47% to 57% of the mean size). Their spread doesn't show this error, and how it's shared among the steps is unknown.", "A random 162 steps were searched again on PET-MAD alone, about three times as hard and from another seed. In rev-vdW-DF2 its top was over 0.1 eV lower (about 14% of a typical barrier) in 24, and that much higher in 11. Only 10 of the lower ones were converged saddles that lead to the products, and those were at most 0.5 eV lower.", "As a test of the program alone, VASP made r²SCAN+rVV10 single points on the same structures for 1099 steps of smaller fragments without spin. Its barriers differed from our DFT code's by a mean 0.004 eV (0.6% of their mean size), and by at most 0.03."], "outcome": "Its barrier is unknown, which doesn't show that the step is slow. The search with the potential found no path from these reactants to these products.", "reaction_energy_eV": {"rev-vdW-DF2": -0.27, "r²SCAN+rVV10": -0.15, "optB88-vdW": -0.17, "RPBE": 0.34, "range": "0.61 eV, 262% of their mean size (0.12 eV without RPBE)", "signs": "differ, but only by RPBE's"}, "notes": ["TiCpCl3* is taken as it lands from the gas, with no full bond from its Ti to the slab. A form with one may be much lower, and may be the one in which it lands on another face."], "doubts": ["Some of these results are doubtful; see the notes after them."], "notes_on_the_results": {"doubts": ["TiCpCl3* has a moment in r²SCAN+rVV10 that differs from rev-vdW-DF2's by over 2 μB, so that energy may include the slab's own magnetism.", "AlClI3* is 0.24 eV higher in rev-vdW-DF2 in the lowest pose found with no bond past the usual limit.", "TiCpCl2* has a moment in r²SCAN+rVV10 that differs from rev-vdW-DF2's by over 2 μB, so that energy may include the slab's own magnetism."]}, "run_times": ["a search for a fragment's poses with the learned potential PET-MAD (126 atoms): 794 s on 16 vCPUs (AMD EPYC).", "a search for a step's saddles with the learned potential PET-MAD (130 atoms): 4,911 s on 16 vCPUs (Intel Xeon)."]}